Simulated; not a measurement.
{"formula": "Au3SnSb", "space_group": "P2_1/m", "property": "optical response and colour of a metal", "method": {"name": "r²SCAN+rVV10", "program": "dft", "known_error": "In our tests on 21 metals, its reflectance near 633 nm missed the measured one by 4 percentage points in the median, but by 19 to 28 in copper, TiN and AuAl₂, and in an earlier test by 38 in VN."}, "notes": ["The spectrum is that of independent particles, without local fields or spin–orbit coupling. The free electrons' damping isn't calculated, but taken as 0.1 eV. The transitions between bands are smeared by 0.1 eV, and their lifetimes, which would smooth peaks and dips, are left out.", "A reflectance is a flat surface's at normal incidence, and the colour is that of its mirror reflection in daylight. They and ε are means over polarisations. The film is free-standing and has that mean ε, and the sunlight is AM1.5G. The sphere is far smaller than the wavelength, and a value for a range is a mean over photon energy. The dip is the lowest clear local minimum from 390 to 750 nm, and its place is only rough.", "r²SCAN+rVV10 puts the filled d bands of Au too high, so any transitions from them begin too low, in a true metal by some tenths of an eV.", "The lowest plasmon is taken as the first energy at which ε₁ rises through zero with an ε₂ under 2, or under 5 if that zero is sharp. The strongest peak of energy loss can lie far higher. Over 8 eV ε₁ often grazes zero, so the plasmon can be many eV wide, and another zero could have counted. Its energy hasn't been tested against measurement."], "structure": {"cell": {"a": 4.827, "b": 7.226, "c": 7.088, "beta": 104.93}, "sites": [["Au", "2e", 0.1083, 0.25, 0.4586], ["Au", "4f", 0.2656, 0.0553, 0.1513], ["Sn", "2e", 0.724, 0.25, 0.0844], ["Sb", "2e", 0.6772, 0.25, 0.6263]], "relaxed_in": "r²SCAN+rVV10", "starting_structure": "a calculated one from the Alexandria database"}, "values": {"unscreened_plasma_energy_of_free_electrons_eV": 4.23, "least_unscreened_plasma_energy_over_polarisations_eV": 3.39, "polarisation_of_plasmon_and_onset": "in the direction in which the crystal conducts best", "lowest_plasmon_eV": 11.69, "interband_onset_eV": null, "reflectance_percent": {"450 nm": 57, "550 nm": 54, "633 nm": 56, "650 nm": 57}, "permittivity_at_633_nm": {"ε1": -2.4, "ε2": 20}, "dip_in_reflectance": {"wavelength_nm": 500, "reflectance_percent": 52}, "interband_ε2": {"0.5 eV": 51, "0.75 eV": 38, "1 eV": 31, "1.25 eV": 27, "1.5 eV": 27, "2 eV": 19, "3 eV": 14, "5 eV": 5.8}, "plasmonic_quality_−ε1/ε2_at_633_nm": 0.12, "colour_CIELAB": {"L*": 78, "a*": 2, "b*": -2, "C*": 3}, "sunlight_absorbed_by_an_opaque_piece_percent": 41, "daylight_through_a_10_nm_film_percent": 23, "width_of_hyperbolic_range_eV": 0.0, "absorption_of_a_small_sphere_in_water_um2_per_um3": {"400 to 700 nm": 15, "700 to 1350 nm": 5.1}, "mean_interband_ε2_from_800_to_2500_nm": 33}, "ground_state": {"method": "r²SCAN+rVV10", "program": "dft", "energy_above_hull_meV_per_atom": 83, "magnetic_order": "none"}, "notes_on_the_results": {"notes": ["The free electrons' plasma energy is 4.23 eV (5.0 at 3° from a, 4.1 nearly perpendicular to the ab plane and 3.4 along b). The plasmon is given for light polarised in the direction in which the crystal conducts best. That polarisation's ε₁ first rises through zero at 2.14 eV, but with an ε₂ of 16 that is too damped to count as a plasmon. The lowest zero that is sharp, or has little loss, is the plasmon at 11.69 eV.", "For light polarised in the direction in which the crystal conducts best, the ε₂ of the transitions between bands is already over 1 at 0.3 eV, the lowest energy that is looked at, so no onset is given. A clear window, in which it stays under 1 just above the plasmon, is looked for only where the plasmon lies under 5 eV.", "At 633 nm, by axis, ε is −5.0 + 21i at 36° from c, −2.6 + 17i at 21° from a and 0.46 + 21i along b. Depending on the polarisation, the reflectance runs from 54 to 60%, a contrast of 6 points.", "The absorption of a small sphere of it in water has no strong, clear peak between 0.5 and 5 eV, but rises to 91 μm² per μm³ by 5 eV. The sphere's plasmon needs ε₁ near −3.5 and a small ε₂.", "From 0.62 eV to 2.87 eV, ε₁ is negative for one polarisation and positive for another. But to count as hyperbolic it has to be larger in size than ε₂ in both, and no such range is 0.05 eV wide. Within that stretch it comes nearest at 1.04 eV, where ε is −22 + 29i at 7° from a and 14 + 28i along b."]}, "run_times": {"this_property": ["r²SCAN+rVV10 single point with independent-particle optics (10 atoms, 240 k-points, 60-point k-mesh for the optics, 155 bands, k·p interpolation between the k-points): 28 s on 16 vCPUs (AMD EPYC)."]}}